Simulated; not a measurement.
{"formula": "BaMgO2", "space_group": "Cmcm", "property": "self-trapping of a carrier as a small polaron", "of": {"carrier": "electron"}, "method": {"name": "r²SCAN supercell at one k-point, searched from several distortions in PBEsol, with the carrier's self-interaction avoided by taking its energy from an orbital of the distorted, neutral cell and its forces from a run with a twentieth of it", "program": "VASP 6.6.1, with our DFT code for the permittivities", "known_error": "In 34 cases in oxides and halides, of which only three were free holes, it agreed with measurement on whether a carrier traps itself."}, "notes": ["A starting distortion around a single atom was calculated for Ba, and for no other element.", "The remaining notes are on the crystal's structure and ground state.", "The gap in r²SCAN is typically 20 to 30% too narrow, by our tests."], "caution": "The crystal's structure or ground state is in some doubt; see the notes after the results.", "values": {"trapping_energy_eV": 0.0}, "structure": {"cell": {"a": 3.484, "b": 12.075, "c": 5.985}, "sites": [["Ba", "4c", 0, 0.3717, 0.25], ["Mg", "4c", 0, 0.1039, 0.25], ["O", "4a", 0, 0, 0], ["O", "4c", 0, 0.6887, 0.25]], "relaxed_in": "r²SCAN", "starting_structure": "a calculated one from the Open Quantum Materials Database"}, "ground_state": {"method": "r²SCAN", "program": "our DFT code", "energy_above_hull_meV_per_atom": 72, "magnetic_order": "none"}, "notes_on_the_results": {"notes": ["The supercell has 48 atoms, and its images lie 10.0 Å apart. In that cell, at one mean-value k-point, away from Γ, VASP relaxed two starting distortions with PBEsol, in which none bound the electron, and then the likeliest of them with r²SCAN. In r²SCAN, at that k-point, the undistorted cell's lowest empty orbital is 93% on Ba, counting only what lies within spheres about the atoms, which would miss much of it if it is s-like.", "No self-trapped electron was found. From the likeliest starting structure it spread too far to count as localised in both functionals, even when the forces that it exerts on the atoms were artificially increased. So the trapping energy is given as 0. A large polaron, wider than the cell, isn't ruled out.", "The remaining notes are on the crystal's structure and ground state.", "The crystal's relaxation began in space group Pnma with 16 atoms in the primitive cell, and ended within 0.03 Å of the higher symmetry of space group Cmcm.", "Another structure of this formula, one from the Materials Project in space group P3_121, lies 17 meV per atom below the crystal."]}, "run_times": {"this_property": ["Our DFT code, r²SCAN single point (8 atoms, 80 k-points): 7 s on 4 vCPUs (Intel Xeon).", "Our DFT code, r²SCAN DFPT Γ-point phonons, permittivity and Born charges with their ground state (8 atoms, 80 k-points, further k-points of its own for the field's response): 12 s on 16 vCPUs (AMD EPYC)."]}}